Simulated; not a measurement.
{"formula": "CaYGa", "space_group": "Cmcm", "property": "plasma frequency and Fermi velocity", "method": {"name": "r²SCAN", "program": "The DFT code and BoltzTraP2 26.3.1", "known_error": "In our tests on 28 metals, its plasma frequencies missed the measured ones by 13% in the median and were mostly too high, most of all in the magnets Fe and FeSn, at 1.7 and 2.6 times the measured."}, "notes": ["BoltzTraP2 interpolated the bands from 1410 irreducible k-points. The sums over the Fermi surface are at 300 K, without spin–orbit coupling. The plasma frequency is Drude's, unscreened. All electrons are taken to have one mean free path λ, which isn't calculated. Correlations that make electrons heavier are left out.", "These are the figures of the magnetic order that is given, and can change much with that order."], "caution": "The crystal's structure or ground state is in some doubt; see the notes after the results.", "values": {"plasma_frequency_eV": 2.76, "rms_fermi_velocity_1e5_m_per_s": 3.72, "resistivity_times_mean_free_path_1e-16_ohm_m2": 27.4, "lowest_plasma_frequency_eV": 2.03, "highest_plasma_frequency_eV": 3.06, "resistivity_times_mean_free_path_along_best_axis_1e-16_ohm_m2": 22.0, "resistivity_times_mean_free_path_along_worst_axis_1e-16_ohm_m2": 45.7, "spin_polarisation_of_current_percent": 47}, "structure": {"cell": {"a": 4.298, "b": 20.719, "c": 4.066}, "sites": [["Ca", "4c", 0, 0.19, 0.25], ["Y", "4c", 0, 0.4278, 0.25], ["Ga", "4c", 0, 0.0391, 0.25]], "relaxed_in": "r²SCAN", "starting_structure": "a calculated one from the Alexandria database"}, "ground_state": {"method": "r²SCAN", "program": "dft", "energy_above_hull_meV_per_atom": 56, "magnetic_order": "ferromagnetic", "kind_of_order_is_decided_in_this_method": false}, "notes_on_the_results": {"notes": ["The plasma frequency is 3.06 eV along a, 3.05 along c and 2.03 along b, with a root mean square of 2.76.", "The resistivity times λ is 22.0 × 10⁻¹⁶ Ω m² along a, 23.7 along c and 45.7 along b, with a harmonic mean of 27.4.", "The mean plasma frequency is 2.37 eV for the majority spin and 1.42 eV for the minority spin, which add in squares. In these sums the two spins have 0.50 and 0.14 states per eV and atom, with root-mean-square velocities of 3.60 and 4.14 × 10⁵ m/s. With one relaxation time, the current's spin polarisation is 47%, in favour of the majority spin.", "The remaining notes are on the crystal's structure and ground state.", "Another structure of this formula, one from Alexandria in space group Pnma, lies 35 meV per atom below the crystal.", "The magnetic order is undecided, since a rougher run with opposed spins, which are slight within the atomic spheres, ended near or below parallel spins and wasn't followed up. DFT often gives a metal weak moments that the real one lacks, so this one's may not be real."]}, "run_times": {"this_property": ["r²SCAN single point with band energies, 7 runs (6 atoms, 480 k-points, spin-polarised): from 14 s (bands at 96 k-points) to 94 s (bands at 1,410 k-points) on 16 vCPUs, summing to 5.6 min.", "BoltzTraP2, band interpolation and Boltzmann transport, 4 runs (6 atoms): from 3 s (10 bands, 96 irreducible k-points) to 12 s (11 bands, 1,410 irreducible k-points) on 4 vCPUs (AMD EPYC), summing to 25 s.", "Together these used 91 vCPU-minutes."]}}